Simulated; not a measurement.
{"material": "amorphous SiO₂/largely crystalline HfO₂ with an oxide layer of 75% Ac and 25% Eu", "family": "dipole layers between amorphous silica and largely crystalline hafnia", "design": {"dopant": "Eu", "codopant": "Ac", "share": 75}, "added_cations_1e14_per_cm2": {"Ac": 5.44, "Eu": 1.81}, "method": "Learned potentials made this structure. NEP89 quenched the two films, and PET-MAD relaxed them, and then, with every mass set to 25 u, melted the middle of the stack at 5000 K, held it at 3200 K for 4.5 ps, cooled it to 1400 K in 9 ps and then to 100 K, and relaxed it. r²SCAN in VASP at 420 eV (PAW, Γ point, dipole correction) then relaxed it for up to 12 steps, towards 0.12 eV/Å. Atoms tagged 0 stayed where the potentials put them, and those tagged 2 moved as one body. A threshold shift is the vacuum step of a blank, which is the same stack with a layer of HfO₂, less this stack's. The learned potential is poor for open 4f shells, so it melted Y in place of Eu, and only the DFT relaxation tells the two apart. There Eu is trivalent, with its 4f electrons held in the core, so their levels are left out of the gap. Our DFT code has no PAW file of Eu, Gd or Yb with 4f in the core, so VASP calculated these cells. The undoped ones are our DFT code's.", "check_against_measurements": "This method missed its check: for six elements, differences between mean shifts were 0.32 V off, where 0.25 was allowed and predicting no change gives 0.44. That supports a large change's direction, and not its size. The other quantities are unchecked. No measured shift was compared for Ac. No measured shift was compared for Eu.", "limits": "There is no silicon channel, gate metal or fixed charge, and the layer was put at the interface by hand. The potentials have no explicit long-range electrostatics. PET-MAD's energies favour large dipoles more than r²SCAN's do, so it probably exaggerates differences between layers. The slab's free faces can set its gap. The melt's height is fixed by an assumed volume for each oxide, which the added thickness mostly repeats.", "note": "This is one small glass. Its step scatters from glass to glass by 0.6 to 1.2 V, depending on the layer, so only the mean of many is a prediction. A state's shares are of its weight inside VASP's PAW spheres, and another division would give other shares.", "zero_of_the_shifts": "The blank only adds HfO₂ to HfO₂, which should shift nothing, yet its vacuum step lies 0.26 ± 0.05 V from that of the stack with no layer, for an unknown cause. So the zero of these shifts is unsure by about that much, and those from the blank were mostly more negative than the measured ones.", "threshold_shift_of_all_cells_V": {"mean": -0.591, "standard_error": 0.068, "cells": 127, "mean_from_the_stack_with_no_layer": -0.326}, "r2SCAN": {"vacuum_step_hafnia_less_silica_eV": -2.776, "slab_gap_eV": 2.72, "highest_filled_state_shares": {"O": 0.95, "Si": 0.0, "Hf": 0.0, "Ac": 0.05, "Eu": 0.0}, "lowest_empty_state_shares": {"O": 0.15, "Si": 0.0, "Hf": 0.85, "Ac": 0.0, "Eu": 0.0}, "threshold_shift_V": 1.721, "largest_force_left_eV_per_angstrom": 0.09, "dopants": {"Ac": {"effective_coordination_number": 5.02, "oxygen_bond_angstrom": 2.515, "share_of_its_oxygens_on_Si": 0.71, "share_of_its_oxygens_on_Hf": 0.39}, "Eu": {"effective_coordination_number": 5.06, "oxygen_bond_angstrom": 2.335, "share_of_its_oxygens_on_Si": 0.55, "share_of_its_oxygens_on_Hf": 0.55}}, "Si_O_Si_bridges": 37, "oxygens_on_one_Si": 22, "O_O_bonds": 0}, "structure_from_the_learned_potentials": {"cell_angstrom": [10.5, 10.5, 30.0], "elements": "O Si O O O Si Si Si Si O O Si O O Si O O Si O O O Si O O O O O Si Si Si O O O O O Si O Si O Si O O O Si Si O O O Si Si O O Si O Si O O O O O O Si O O Si O O O O O O Si Hf O O Hf O Hf O Hf O O Hf O Hf O O O O O Hf Hf Hf O O Hf O O O Hf O Hf O Hf O O O O Hf Hf Hf Hf O Hf O O O Hf O O O O O Hf O Hf O O O O Hf O O O O Hf O O O O O Hf O O Ac O Eu O Ac O O O O Ac Ac O Eu O Ac O Ac O O O", "tags": "00010110100001111010110111100011010001011100000110011110100001100101011122221121112222111111222122112222111122111222211221212211111221112122221111111111111111111111", "positions_angstrom": [[9.705, 2.914, 5.359], [5.353, 4.503, 6.77], [2.316, 9.972, 5.883], [5.256, 4.297, 10.657], [0.91, 6.389, 7.699], [1.313, 6.664, 13.382], [3.571, 9.897, 11.186], [0.956, 6.766, 6.1], [0.116, 6.834, 10.982], [6.154, 0.969, 7.965], [7.594, 1.298, 5.797], [10.492, 2.656, 8.509], [0.578, 3.699, 7.414], [9.465, 0.06, 14.089], [4.125, 3.811, 9.463], [10.434, 5.297, 11.446], [10.324, 10.396, 10.501], [9.18, 1.547, 6.135], [4.967, 10.447, 10.401], [6.654, 5.392, 6.39], [1.45, 0.879, 16.079], [3.683, 7.435, 15.182], [1.204, 1.643, 8.887], [2.124, 7.575, 14.5], [0.393, 7.694, 12.351], [3.196, 0.226, 12.499], [7.664, 4.606, 11.44], [7.882, 5.614, 7.396], [3.874, 9.891, 6.42], [2.011, 6.292, 8.885], [0.086, 5.951, 14.195], [6.587, 6.486, 10.123], [5.508, 2.968, 6.252], [3.885, 8.348, 11.424], [10.183, 0.298, 5.786], [0.75, 9.684, 6.349], [4.953, 0.424, 5.717], [7.72, 7.562, 9.588], [9.308, 1.839, 7.734], [0.079, 3.586, 11.388], [7.38, 9.018, 10.062], [9.643, 3.294, 12.688], [0.666, 5.363, 5.277], [6.073, 1.426, 6.399], [3.725, 6.947, 6.582], [9.153, 5.271, 6.551], [5.13, 4.514, 8.391], [2.718, 4.775, 9.45], [1.389, 2.506, 16.305], [10.303, 4.247, 6.092], [4.221, 5.457, 6.125], [9.98, 3.328, 9.885], [1.012, 0.071, 9.382], [9.263, 0.351, 16.89], [6.819, 4.836, 10.095], [3.804, 10.355, 7.984], [2.51, 5.325, 17.048], [2.442, 7.147, 5.646], [4.506, 8.368, 6.345], [0.769, 9.697, 7.982], [0.193, 8.203, 5.883], [8.755, 10.169, 15.497], [8.877, 8.554, 15.763], [7.91, 7.113, 8.046], [4.909, 0.551, 8.934], [1.413, 7.092, 10.101], [7.689, 4.542, 8.617], [4.198, 2.202, 9.26], [3.37, 6.848, 8.179], [2.349, 10.063, 10.118], [9.219, 7.326, 10.349], [6.04, 1.132, 16.114], [0.919, 6.516, 24.285], [0.91, 2.514, 22.716], [0.919, 5.04, 22.901], [4.417, 1.262, 24.297], [6.547, 2.659, 16.207], [8.768, 5.207, 13.077], [2.668, 5.366, 24.717], [1.165, 2.222, 20.608], [10.415, 3.116, 16.453], [0.864, 3.586, 19.178], [6.166, 3.926, 23.19], [6.169, 0.114, 24.723], [0.915, 1.259, 24.296], [7.915, 10.293, 22.902], [8.161, 0.904, 19.519], [4.524, 3.561, 18.866], [2.637, 8.483, 20.944], [0.351, 0.813, 19.595], [5.976, 5.002, 19.094], [4.371, 2.48, 20.624], [7.917, 6.515, 24.287], [4.413, 7.763, 22.709], [0.917, 10.294, 22.895], [9.859, 4.887, 19.437], [2.666, 2.556, 24.671], [7.912, 2.516, 22.711], [2.92, 1.257, 20.137], [9.597, 10.151, 18.688], [6.169, 7.805, 24.664], [7.916, 1.264, 24.295], [4.418, 10.29, 22.908], [2.667, 3.924, 23.195], [2.57, 2.77, 17.461], [4.911, 8.091, 14.349], [2.716, 3.729, 21.045], [6.446, 6.569, 20.246], [6.166, 9.177, 23.192], [9.666, 9.18, 23.181], [6.368, 10.217, 19.365], [2.629, 4.62, 18.831], [7.884, 8.87, 18.927], [4.417, 6.51, 24.292], [2.66, 7.808, 24.662], [9.659, 2.56, 24.673], [7.912, 7.765, 22.702], [0.802, 7.785, 20.465], [7.815, 7.038, 13.112], [9.668, 5.371, 24.715], [4.416, 5.039, 22.902], [6.365, 5.422, 17.259], [9.667, 7.811, 24.652], [4.509, 7.735, 20.5], [4.413, 2.512, 22.712], [2.665, 9.176, 23.187], [9.444, 5.598, 17.643], [9.624, 3.403, 21.035], [9.504, 6.439, 20.644], [5.826, 0.495, 17.631], [7.988, 7.767, 20.643], [9.668, 0.116, 24.713], [6.167, 5.364, 24.715], [9.687, 9.016, 21.004], [1.473, 2.892, 11.648], [7.764, 2.52, 20.602], [2.662, 0.114, 24.716], [1.202, 6.091, 19.41], [7.916, 5.043, 22.899], [0.919, 7.765, 22.698], [6.164, 2.557, 24.666], [9.665, 3.928, 23.196], [6.146, 3.784, 21.024], [0.498, 8.628, 18.619], [6.967, 7.143, 15.434], [5.964, 1.249, 20.613], [4.02, 3.799, 15.962], [3.32, 8.174, 16.575], [1.39, 1.326, 13.384], [4.492, 1.249, 15.644], [2.433, 5.904, 12.567], [4.204, 5.857, 15.067], [4.666, 9.1, 19.1], [0.71, 6.925, 16.652], [8.748, 9.472, 11.942], [2.19, 3.096, 14.965], [8.35, 3.827, 16.619], [7.912, 3.909, 19.074], [3.208, 10.492, 17.439], [4.077, 6.029, 19.526], [4.687, 6.49, 12.235], [7.118, 0.1, 15.378], [6.249, 8.967, 21.103], [7.927, 4.94, 14.822]]}, "structure_after_r2SCAN": {"cell_angstrom": [10.5, 10.5, 30.0], "elements": "O Si O O O Si Si Si Si O O Si O O Si O O Si O O O Si O O O O O Si Si Si O O O O O Si O Si O Si O O O Si Si O O O Si Si O O Si O Si O O O O O O Si O O Si O O O O O O Si Hf O O Hf O Hf O Hf O O Hf O Hf O O O O O Hf Hf Hf O O Hf O O O Hf O Hf O Hf O O O O Hf Hf Hf Hf O Hf O O O Hf O O O O O Hf O Hf O O O O Hf O O O O Hf O O O O O Hf O O Ac O Eu O Ac O O O O Ac Ac O Eu O Ac O Ac O O O", "tags": "00010110100001111010110111100011010001011100000110011110100001100101011122221121112222111111222122112222111122111222211221212211111221112122221111111111111111111111", "positions_angstrom": [[9.705, 2.914, 5.359], [5.353, 4.503, 6.77], [2.316, 9.972, 5.883], [5.252, 4.244, 10.645], [0.91, 6.389, 7.699], [1.313, 6.549, 13.34], [3.582, 9.839, 11.162], [0.956, 6.766, 6.1], [0.094, 6.82, 10.971], [6.154, 0.969, 7.965], [7.594, 1.298, 5.797], [10.492, 2.656, 8.509], [0.578, 3.699, 7.414], [9.523, -0.08, 14.149], [4.113, 3.795, 9.453], [10.412, 5.276, 11.412], [10.35, 10.41, 10.516], [9.18, 1.547, 6.135], [4.961, 10.445, 10.397], [6.654, 5.392, 6.39], [1.492, 0.733, 16.054], [3.704, 7.278, 15.168], [1.204, 1.643, 8.887], [2.144, 7.393, 14.497], [0.393, 7.629, 12.364], [3.222, 0.133, 12.5], [7.642, 4.542, 11.439], [7.882, 5.614, 7.396], [3.874, 9.891, 6.42], [2.011, 6.292, 8.885], [0.088, 5.833, 14.159], [6.576, 6.443, 10.116], [5.508, 2.968, 6.252], [3.895, 8.284, 11.351], [10.183, 0.298, 5.786], [0.75, 9.684, 6.349], [4.953, 0.424, 5.717], [7.696, 7.54, 9.588], [9.308, 1.839, 7.734], [0.116, 3.579, 11.36], [7.34, 8.992, 10.054], [9.695, 3.258, 12.666], [0.666, 5.363, 5.277], [6.073, 1.426, 6.399], [3.725, 6.947, 6.582], [9.153, 5.271, 6.551], [5.13, 4.514, 8.391], [2.715, 4.768, 9.425], [1.491, 2.354, 16.282], [10.303, 4.247, 6.092], [4.221, 5.457, 6.125], [9.966, 3.316, 9.88], [1.021, 0.068, 9.382], [9.273, 0.23, 16.936], [6.811, 4.792, 10.083], [3.804, 10.355, 7.984], [2.607, 5.176, 17.07], [2.442, 7.147, 5.646], [4.506, 8.368, 6.345], [0.769, 9.697, 7.982], [0.193, 8.203, 5.883], [8.828, 9.982, 15.541], [9.001, 8.38, 15.864], [7.91, 7.113, 8.046], [4.909, 0.551, 8.934], [1.38, 7.096, 10.081], [7.689, 4.542, 8.617], [4.192, 2.189, 9.234], [3.37, 6.848, 8.179], [2.36, 10.046, 10.102], [9.187, 7.309, 10.366], [6.089, 0.875, 16.115], [0.992, 6.242, 24.274], [0.983, 2.24, 22.706], [0.991, 4.765, 22.89], [4.49, 0.988, 24.287], [6.564, 2.418, 16.166], [8.77, 5.126, 13.049], [2.741, 5.092, 24.706], [1.229, 2.002, 20.584], [10.532, 2.995, 16.445], [0.934, 3.367, 19.188], [6.239, 3.651, 23.18], [6.242, -0.16, 24.713], [0.988, 0.985, 24.286], [7.988, 10.019, 22.892], [8.239, 0.652, 19.599], [4.6, 3.35, 18.881], [2.711, 8.228, 20.962], [0.4, 0.587, 19.617], [6.047, 4.781, 19.095], [4.433, 2.272, 20.606], [7.99, 6.241, 24.277], [4.486, 7.489, 22.699], [0.99, 10.02, 22.885], [9.93, 4.67, 19.417], [2.738, 2.282, 24.661], [7.985, 2.241, 22.701], [2.983, 1.056, 20.127], [9.645, 9.948, 18.682], [6.242, 7.531, 24.654], [7.989, 0.99, 24.285], [4.491, 10.016, 22.898], [2.74, 3.65, 23.185], [2.648, 2.604, 17.467], [4.912, 7.989, 14.356], [2.787, 3.48, 21.078], [6.521, 6.368, 20.211], [6.239, 8.903, 23.182], [9.739, 8.906, 23.171], [6.433, 9.996, 19.371], [2.695, 4.416, 18.792], [7.962, 8.661, 18.953], [4.49, 6.236, 24.282], [2.733, 7.534, 24.652], [9.732, 2.286, 24.663], [7.985, 7.491, 22.692], [0.869, 7.557, 20.435], [7.831, 6.948, 13.13], [9.741, 5.096, 24.704], [4.489, 4.765, 22.891], [6.377, 5.165, 17.261], [9.74, 7.536, 24.642], [4.584, 7.502, 20.478], [4.486, 2.237, 22.701], [2.738, 8.902, 23.177], [9.493, 5.4, 17.673], [9.687, 3.183, 21.051], [9.557, 6.223, 20.609], [5.934, 0.292, 17.665], [8.056, 7.545, 20.638], [9.741, -0.158, 24.702], [6.24, 5.09, 24.705], [9.752, 8.764, 21.043], [1.529, 2.912, 11.579], [7.83, 2.299, 20.593], [2.735, -0.161, 24.705], [1.271, 5.849, 19.455], [7.989, 4.768, 22.889], [0.992, 7.49, 22.688], [6.237, 2.282, 24.656], [9.738, 3.653, 23.186], [6.209, 3.552, 21.052], [0.536, 8.424, 18.64], [6.964, 7.006, 15.423], [6.015, 1.046, 20.579], [4.196, 3.629, 15.944], [3.304, 7.977, 16.576], [1.406, 1.284, 13.307], [4.546, 0.938, 15.655], [2.422, 5.801, 12.507], [4.293, 5.721, 15.039], [4.765, 8.854, 19.098], [0.728, 6.769, 16.591], [8.735, 9.452, 11.936], [2.304, 2.962, 14.966], [8.415, 3.612, 16.551], [7.966, 3.68, 19.099], [3.236, 10.302, 17.419], [4.155, 5.792, 19.548], [4.714, 6.421, 12.194], [7.172, -0.168, 15.404], [6.321, 8.74, 21.117], [7.928, 4.782, 14.776]]}, "run_times": ["melt and quench of 2 cells with the learned potential PET-MAD, 64 runs (164 atoms): 3,180 to 7,196 s each on 4 vCPUs (AMD EPYC).", "r²SCAN relaxation in VASP, 128 runs (164 atoms): 1,221 to 12,076 s each on 16 vCPUs (AMD EPYC, Intel Xeon).", "HSE06 single point in VASP, 4 runs (164 atoms): 1,514 to 2,201 s each on 16 vCPUs (AMD EPYC)."]}